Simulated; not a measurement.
{"step": "Mo(NH3)F* → MoF* + NH3*", "face": "β-Mo₂N(001)", "about": "Part of a network of reactions for the thermal atomic layer deposition of Mo2N on itself. The slab was cut from the crystal at rev-vdW-DF2's lattice (a = 4.244, c = 7.987 Å), and is 10.3 Å thick, with its lowest 67% of atoms held and Mo and N outermost. In rev-vdW-DF2 it had the lowest surface energy of 12 endings with the film's own formula, of 8 low-index faces that aren't polar, each in its smallest cell. In rev-vdW-DF2's tests of this slab with Cl, CO and an adatom, a finer k-mesh than the energies' moved an energy of adsorption by up to 0.03 eV (1.3%), a wider cell (where the site was the same) by 0.01 eV (0.4%), and more held layers by 0.01 eV (0.6%), where the percentages are of those energies' mean size. In rev-vdW-DF2 3.5% of the bulk crystal's phonon modes are imaginary, down to 125i cm⁻¹, so it may distort, though this slab didn't. By that functional's static energies this ending would take up more N wherever the film is stable, so a lone fragment here binds to a face that would probably be partly covered. Vibrations are taken on a rigid slab, so by the reduced mass the stretch of a bond to one of its N, other than H's, can be a quarter or more too low. The film is taken to be this form of the crystal, though it may grow in another, or be amorphous.", "method": "Plane-wave PAW DFT in our DFT code. rev-vdW-DF2 made the structures and vibrations, from starts that learned potentials proposed, and r²SCAN+rVV10, optB88-vdW and RPBE are single points on those structures. optB88-vdW is close kin to rev-vdW-DF2, so their agreement shows little, and RPBE has no dispersion, so it binds large fragments too weakly. A star marks what is adsorbed. Each fragment is alone in its cell on a clean face, where a film that grows is crowded and rough. Energies are electronic, with no zero-point energy unless they say so. The slab is Mo72N36, with its lowest 72 atoms held, in a cell of 1.08 nm² by 27.5 Å, with a dipole correction. Its k-mesh is 2×2 shifted for structures and 3×3 shifted for energies, which are extrapolated from a Gaussian smearing of 0.2 eV. Each energy had a search for lower electronic states. rev-vdW-DF2's also tested for a magnet, and the other methods have spin only where it found one. Wavenumbers are with the slab held still, so by the reduced mass the stretch of a bond to one of its atoms is too low, by up to about half where that atom is much the lighter. Reactants and products are each at their lowest found, and apart, from runs that aren't among those timed here. Atoms count as bonded within 1.22 times the sum of their covalent radii plus 0.1 Å, and hollows of different stacking aren't told apart.", "search": "The learned potential PET-MAD began 18 scans and 40 guesses with the bonds half made, and refined the lowest, which it also tried at 24 other places. Another learned potential climbed from 32 copies of the lowest tops. DFT tried 2 of the lowest paths, and a lower one may exist. Moves between sites and conformers are taken to be faster than the step. One calculator jumped between all these structures, which is the likely cause of any warning on its trajectory's energy.", "known_errors": ["Against 15 barriers of small molecules on Ru, Rh, Ir and NiAl, derived from measurements (three are those of functionals that match molecular beams, one of them RPBE), the mean absolute error was 0.41 eV (46% of the mean size) in rev-vdW-DF2, 0.50 (55%) in r²SCAN+rVV10, 0.35 (39%) in optB88-vdW and 0.16 (18%) in RPBE. On average rev-vdW-DF2 put the 7 from the gas 0.56 eV (77%) too low, the 5 splittings on the surface 0.29 eV (31%) too low and the 3 recombinations 0.28 eV (22%) too high. In rev-vdW-DF2, 29 differences between them of over 0.2 eV (0.87 on average) were 58% off, and 86% had the right sign. So rev-vdW-DF2 missed our pass mark (0.2 eV and 25%, with differences under 50% off and 85% right in sign). RPBE met it. Trends between faces are barely tested. No measured case had a halogen, a precursor or a large ligand, or was on Mo or a silicide.", "In all 26 whole reactions that were checked against tabulated enthalpies (of metal halides, carbonyls and RuO₄), all four methods put the way from the gaseous precursor to the film too far uphill, by a mean 1.6 to 1.9 eV a molecule (47% to 57% of the mean size). Their spread doesn't show this error, and how it's shared among the steps is unknown.", "A random 162 steps were searched again on PET-MAD alone, about three times as hard and from another seed. In rev-vdW-DF2 its top was over 0.1 eV lower (about 14% of a typical barrier) in 24, and that much higher in 11. Only 10 of the lower ones were converged saddles that lead to the products, and those were at most 0.5 eV lower.", "As a test of the program alone, VASP made r²SCAN+rVV10 single points on the same structures for 1099 steps of smaller fragments without spin. Its barriers differed from our DFT code's by a mean 0.004 eV (0.6% of their mean size), and by at most 0.03."], "outcome": "The top is a saddle that was converged on DFT's forces, with a negative curvature along its mode. DFT relaxations from its two sides gave the structures before and after it. Those could stop at 0.05 eV/Å, so either may be a shelf and no true minimum.", "top_above_the_reactants_eV": {"rev-vdW-DF2": 0.27, "r²SCAN+rVV10": 0.35, "optB88-vdW": 0.26, "RPBE": 0.2, "range": "0.15 eV, 56% of their mean size (0.09 eV without RPBE)"}, "reaction_energy_eV": {"rev-vdW-DF2": -0.39, "r²SCAN+rVV10": -0.26, "optB88-vdW": -0.39, "RPBE": -0.42, "range": "0.16 eV, 44% of their mean size (0.13 eV without RPBE)", "signs": "agree"}, "rates": {"about": "By transition-state theory, at kT/h over the highest in free energy of the top and the two sides, with no tunnelling, diffusion or count of equivalent paths. Where two fragments meet, a constant is per site, and is to be multiplied by both coverages. The adsorbate's atoms vibrate harmonically on a rigid slab, with imaginary modes and those under 50 cm⁻¹ raised to that, which understates the entropy of what is loosely bound.", "°C": [200, 300, 400], "forward": {"rev-vdW-DF2_zero_point_change_to_the_top_eV": -0.02, "rev-vdW-DF2_prefactor_over_the_top_at_300_°C_per_s": "2.6e+12", "log10_rate_constant_per_s": {"rev-vdW-DF2": [9.8, 10.2, 10.6], "r²SCAN+rVV10": [8.9, 9.5, 10.0], "optB88-vdW": [9.9, 10.3, 10.7], "RPBE": [10.5, 10.8, 11.1], "range": [1.6, 1.3, 1.1], "range_without_RPBE": [1.0, 0.8, 0.7]}}, "backward": {"rev-vdW-DF2_zero_point_change_to_the_top_eV": -0.03, "rev-vdW-DF2_prefactor_over_the_top_at_300_°C_per_s": "1.1e+12", "log10_rate_constant_per_s": {"rev-vdW-DF2": [5.3, 6.5, 7.3], "r²SCAN+rVV10": [5.8, 6.9, 7.7], "optB88-vdW": [5.4, 6.5, 7.4], "RPBE": [5.6, 6.8, 7.6], "range": [0.5, 0.4, 0.4], "range_without_RPBE": [0.5, 0.4, 0.4]}}}, "in_rev-vdW-DF2": {"apart": {"Mo(NH3)F*": "Mo to 5 Mo; F to 1 Mo", "MoF*": "Mo to 5 Mo", "NH3*": "N to 1 Mo"}, "along_the_path": {"before": {"eV_against_the_top_on_the_structures_mesh": -0.1, "parting_Mo1–N3_Å": 2.31, "bonded": "Mo to 4 Mo"}, "top": {"eV_against_the_top_on_the_structures_mesh": 0.0, "parting_Mo1–N3_Å": 2.46, "bonded": "Mo to 5 Mo"}, "after": {"eV_against_the_top_on_the_structures_mesh": -0.44, "parting_Mo1–N3_Å": 3.01, "bonded": "Mo to 5 Mo; N to 1 Mo"}}, "at_the_top": {"bonds_to_the_slab_Å": {"Mo1–Mo(s)": [2.45, 2.58, 2.62, 2.78, 3.38]}, "own_bonds_Å": {"Mo1–F2": 1.93, "Mo1–N3": 2.46, "N3–H4": 1.03, "N3–H5": 1.03, "N3–H6": 1.03}, "bader_charge_e": 0.05, "bader_charges_e": {"Mo1": 0.66, "F2": -0.69, "N3": -1.08, "H4": 0.41, "H5": 0.36, "H6": 0.38}, "work_function_eV": {"clean": 4.15, "with_it": 4.17}, "d_band_centre_of_the_bonded_atoms_when_clean_eV": -0.33, "largest_move_of_a_slab_atom_Å": 0.12, "wavenumbers_cm-1": "112i 65 87 126 138 144 175 219 227 483 529 584 1130 1572 1579 3274 3376 3419", "structure_Å": "Mo1 0.00 0.00 1.32; F2 0.09 0.52 3.17; N3 0.85 -1.98 2.49; H4 0.87 -1.47 3.38; H5 1.76 -2.44 2.37; H6 0.14 -2.72 2.54; Mo(s) -0.14 -0.19 -2.05; Mo(s) -1.60 -1.64 -0.26; Mo(s) 1.36 1.30 -0.26; Mo(s) -1.64 1.27 -0.22; Mo(s) 1.34 -1.64 -0.23"}}, "doubts": ["Some of these results are doubtful; see the notes after them."], "notes_on_the_results": {"doubts": ["NH3* had the program's warning on its electronic state: density in vacuum."]}, "run_times": ["a search for a fragment's poses with the learned potential PET-MAD (114 atoms): 768 s on 16 vCPUs (AMD EPYC).", "a search for a step's saddles with the learned potential PET-MAD (114 atoms): 1,929 s on 16 vCPUs (AMD EPYC).", "rev-vdW-DF2 search for a saddle and its ends in our DFT code, with the learned potential PET-MAD choosing the steps, 2 runs (114 atoms): 1,420 to 1,735 s each on 16 vCPUs (Intel Xeon).", "rev-vdW-DF2 relaxation of a slab in our DFT code (108 atoms): 56 s on 16 vCPUs (AMD EPYC).", "rev-vdW-DF2 single point on a slab in our DFT code, with a search for lower electronic states, 3 runs (108 to 114 atoms): 31 to 1,487 s each on 16 vCPUs (AMD EPYC, Intel Xeon).", "r²SCAN+rVV10 single point on a slab in our DFT code, with a search for lower electronic states, 2 runs (108 to 114 atoms): 227 to 338 s each on 16 vCPUs (AMD EPYC, Intel Xeon).", "optB88-vdW single point on a slab in our DFT code, with a search for lower electronic states, 2 runs (108 to 114 atoms): 95 to 97 s each on 16 vCPUs (AMD EPYC, Intel Xeon).", "RPBE single point on a slab in our DFT code, with a search for lower electronic states, 2 runs (108 to 114 atoms): 101 to 122 s each on 16 vCPUs (Intel Xeon).", "searches for saddles and their ends with a learned potential, and not DFT (114 atoms): 31 s on one shared H100.", "rev-vdW-DF2 force constants of an adsorbate by finite differences in our DFT code (114 atoms): 1,513 s on 16 vCPUs (Intel Xeon)."]}